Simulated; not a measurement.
{"formula": "SrNi2P2", "space_group": "I4/mmm", "property": "optical response and colour of a metal", "method": {"name": "r²SCAN", "program": "dft", "known_error": "In our tests on 21 metals, its reflectance near 633 nm missed the measured one by 4 percentage points in the median, but by 19 to 28 in copper, TiN and AuAl₂, and in an earlier test by 38 in VN."}, "notes": ["The spectrum is that of independent particles, without local fields or spin–orbit coupling. The free electrons' damping isn't calculated, but taken as 0.1 eV. The transitions between bands are smeared by 0.1 eV, and their lifetimes, which would smooth peaks and dips, are left out.", "A reflectance is a flat surface's at normal incidence, and the colour is that of its mirror reflection in daylight. They and ε are means over polarisations. The film is free-standing and has that mean ε, and the sunlight is AM1.5G. The sphere is far smaller than the wavelength, and a value for a range is a mean over photon energy.", "The lowest plasmon is taken as the first energy at which ε₁ rises through zero with an ε₂ under 2, or under 5 if that zero is sharp. The strongest peak of energy loss can lie far higher. Over 8 eV ε₁ often grazes zero, so the plasmon can be many eV wide, and another zero could have counted. Its energy hasn't been tested against measurement."], "values": {"unscreened_plasma_energy_of_free_electrons_eV": 4.93, "least_unscreened_plasma_energy_over_polarisations_eV": 3.21, "polarisation_of_plasmon_and_onset": "across c", "lowest_plasmon_eV": 16.37, "interband_onset_eV": null, "reflectance_percent": {"450 nm": 30, "550 nm": 40, "633 nm": 52, "650 nm": 55}, "permittivity_at_633_nm": {"ε1": -3.0, "ε2": 4.8}, "interband_ε2": {"0.5 eV": 52, "0.75 eV": 32, "1 eV": 19, "1.25 eV": 10, "1.5 eV": 9.0, "2 eV": 4.5, "3 eV": 5.4, "5 eV": 6.8}, "plasmonic_quality_−ε1/ε2_at_633_nm": 0.61, "colour_CIELAB": {"L*": 70, "a*": 8, "b*": 14, "C*": 16}, "sunlight_absorbed_by_an_opaque_piece_percent": 41, "daylight_through_a_10_nm_film_percent": 56, "width_of_hyperbolic_range_eV": 0.0, "absorption_of_a_small_sphere_in_water_um2_per_um3": {"400 to 700 nm": 31, "700 to 1350 nm": 8.7}, "mean_interband_ε2_from_800_to_2500_nm": 22}, "structure": {"cell": {"a": 3.888, "c": 11.101}, "sites": [["Sr", "2a", 0, 0, 0], ["Ni", "4d", 0, 0.5, 0.25], ["P", "4e", 0, 0, 0.3485]], "relaxed_in": "r²SCAN", "starting_structure": "a calculated one from the Materials Cloud three-dimensional crystals database, as copied in the data set Massive Atomic Diversity"}, "ground_state": {"method": "r²SCAN", "program": "dft", "energy_above_hull_meV_per_atom": 0, "magnetic_order": "none"}, "notes_on_the_results": {"notes": ["The free electrons' plasma energy is 4.93 eV (5.6 across c and 3.2 along c). The plasmon is given for light polarised across c, where the crystal conducts best. That polarisation's ε₁ first rises through zero at 2.04 eV, but with an ε₂ of 6.1 that is too damped to count as a plasmon. The lowest zero that is sharp, or has little loss, is the plasmon at 16.37 eV. By axis, the lowest plasmons are: none under 8 eV (a zero at 2.04 eV is too damped) across c and 2.45 eV along c.", "Up to 8 eV, the mean ε₂ of the transitions between bands has local peaks of 6.7 at 2.6 eV and 8.1 at 4.4 eV. For light polarised across c, the ε₂ of the transitions between bands is already over 1 at 0.3 eV, the lowest energy that is looked at, so no onset is given. A clear window, in which it stays under 1 just above the plasmon, is looked for only where the plasmon lies under 5 eV.", "At 633 nm, by axis, ε is −1.4 + 6.0i across c and −6.0 + 2.6i along c. Depending on the polarisation, it reflects 40% across c and 76% along c, a contrast of 36 points.", "Between 0.5 and 5 eV, a small sphere of it in water absorbs with its most prominent peak at 2.13 eV, where its cross-section for each volume is 57 μm² per μm³ and ε is −3.4 + 1.8i for the polarisation that absorbs most. The sphere's plasmon needs ε₁ near −3.5 and a small ε₂.", "From 6.06 eV to 6.52 eV, ε₁ is negative for one polarisation and positive for another, and that is the widest of several such stretches. But to count as hyperbolic it has to be larger in size than ε₂ in both, and no such range is 0.05 eV wide. Within that stretch it comes nearest at 6.32 eV, where ε is −0.52 + 4.2i across c and 0.74 + 5.5i along c."]}, "run_times": {"this_property": ["r²SCAN single point with independent-particle optics (5 atoms, 800 k-points, 41 empty bands): 4.1 min on 4 vCPUs (AMD EPYC)."]}}